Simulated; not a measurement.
{"formula": "KTi2H2F11", "space_group": "P-1", "property": "surface energy and band edges", "of": {"face": "(1 1 0)", "termination": "F (out of 3 F), with H at 0.25 Å, F at 0.60 Å, 2 F (out of 3 F) at 1.00 Å and K at 1.19 Å beneath it as cut"}, "method": {"name": "r²SCAN on a slab, with HSE06 for the band edges that are marked so", "program": "dft", "known_error": "In our tests on ten faces, ionisation energies were on average 0.4 eV off in HSE06 and 0.8 in r²SCAN, and up to 1.1 and 1.7 too low (MgO), and seven faces' affinities 0.3 and 0.4 eV off on average, and up to 0.9 and 1.2; the surface energy is untested."}, "notes": ["The band edges are the crystal's own, and leave out the face's states in the gap.", "The cut isn't flat, but goes round some atoms.", "The slab is bare and stoichiometric. A learned potential (PET-OMat) chose its cut and starting positions, from which r²SCAN relaxed it, with its middle held. A reconstruction may have been missed.", "The remaining notes are on the crystal's structure and ground state.", "The gap of a halide in r²SCAN is typically 25 to 35% too narrow, by our tests."], "caution": "Some of these results are doubtful; see the notes after them.", "structure": {"cell": {"a": 10.143, "b": 10.292, "c": 10.597, "alpha": 79.69, "beta": 65.08, "gamma": 61.03}, "sites": [["K", "2i", 0.1777, 0.086, 0.453], ["K", "2i", 0.2615, 0.1598, 0.793], ["Ti", "2i", 0.1945, 0.5932, 0.8903], ["Ti", "2i", 0.1979, 0.8519, 0.1215], ["Ti", "2i", 0.3485, 0.2508, 0.1156], ["Ti", "2i", 0.3581, 0.5034, 0.3431], ["H", "2i", 0.138, 0.3984, 0.5597], ["H", "2i", 0.126, 0.8171, 0.6441], ["H", "2i", 0.4302, 0.8507, 0.6018], ["H", "2i", 0.4416, 0.7366, 0.3833], ["F", "2i", -0.0095, 0.8955, 0.2321], ["F", "2i", 0.017, 0.3461, 0.0076], ["F", "2i", 0.1018, 0.8627, 0.5649], ["F", "2i", 0.1415, 0.306, 0.5963], ["F", "2i", 0.1489, 0.2844, 0.2394], ["F", "2i", 0.1584, 0.5351, 0.4763], ["F", "2i", 0.1638, 0.9837, 0.991], ["F", "2i", 0.1705, 0.7471, 0.7723], ["F", "2i", 0.1999, 0.7065, 0.0192], ["F", "2i", 0.2223, 0.9563, 0.2193], ["F", "2i", 0.2266, 0.4657, 0.7745], ["F", "2i", 0.2556, 0.4298, 0.0142], ["F", "2i", 0.2623, 0.6793, 0.2487], ["F", "2i", 0.3345, 0.4027, 0.2228], ["F", "2i", 0.3663, 0.1397, 0.9939], ["F", "2i", 0.3622, 0.9548, 0.6086], ["F", "2i", 0.3965, 0.6056, 0.4343], ["F", "2i", 0.4344, 0.5312, 0.8083], ["F", "2i", 0.4371, 0.7554, 0.0093], ["F", "2i", 0.4486, 0.109, 0.2164], ["F", "2i", 0.4604, 0.3233, 0.4109], ["F", "2i", 0.4599, 0.821, 0.3512]], "relaxed_in": "r²SCAN", "starting_structure": "a calculated one from the Materials Project", "slab": {"atoms": 192, "thickness_A": 24.6, "surface_cell": {"a": 10.38, "b": 10.6, "gamma": 103.5}}}, "values": {"surface_energy_J_per_m2": 0.13, "ionisation_energy_eV": 10.01, "electron_affinity_eV": 4.83, "ionisation_energy_hse06_eV": 11.2, "electron_affinity_hse06_eV": 4.37, "gap_at_face_eV": 5.06, "filled_surface_states_above_valence_top_eV": 0.13, "tensile_surface_stress_averaged_over_directions_N_per_m": 0.1, "outer_atoms_move_out_from_slab_middle_A": {"F": 0.0}}, "ground_state": {"method": "r²SCAN", "program": "dft", "energy_above_hull_meV_per_atom": 0, "magnetic_order": "none"}, "notes_on_the_results": {"notes": ["Relaxing moves H atoms by up to 1.3 Å, so the values are of a face that has rearranged, and may no longer end as it was cut.", "The face is weakly bound and r²SCAN lacks long-range dispersion forces, so its surface energy may be too low.", "The cut breaks 9.4 K–F (2.68 to 2.97 Å) bonds per nm², besides 1.9 H–F (1.58 Å) contacts, for the two new faces together."]}, "run_times": {"this_property": ["The learned potential PET-OMat, first guess at the structure, which DFT may not use (64 atoms): 24 s on 4 vCPUs (AMD EPYC).", "The learned potential PET-OMat, screening and relaxations of candidate slabs, 4 runs: from 5.1 min (at most 128 atoms, 1 face) to 20 min (at most 200 atoms, 6 faces) on 16 vCPUs (AMD EPYC), summing to 49 min.", "r²SCAN relaxation in a fixed cell, 6 runs (4 k-points, cell with vacuum): from 1.9 min (192 atoms, 5 steps) to 6.5 min (192 atoms, 13 steps) on 16 vCPUs (Intel Xeon), summing to 19 min.", "r²SCAN single point, 12 runs: from 16 s (64 atoms, 12 k-points) to 1.9 min (192 atoms, 4 k-points, cell with vacuum) on 16 vCPUs (Intel Xeon), summing to 13 min.", "r²SCAN single point with band energies, 4 runs: from 11 s (64 atoms, 8 k-points, bands at 1 k-point) to 5.8 min (192 atoms, 4 k-points, bands at 14 k-points, cell with vacuum) on 16 vCPUs (Intel Xeon), summing to 12 min.", "HSE06 single point (64 atoms, 8 k-points): 43 s on 32 vCPUs (Intel Xeon).", "HSE06 single point, 3 runs (128 atoms, 4 k-points, cell with vacuum): 4.8 to 6.4 min each on 16 vCPUs (Intel Xeon), summing to 17 min.", "Together these used 30 vCPU-hours.", "These runs were for 3 cuts of its faces together."]}}